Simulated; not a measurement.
{"material": "amorphous P₀.₇Ga₀.₃O₂.₂ on GaN", "family": "amorphous insulators on GaN and silicon carbide", "design": {"channel": "GaN", "host": "P", "guest": "Ga", "share": 0.3, "nitrogen": 0}, "what": "one periodic stack of amorphous P₀.₇Ga₀.₃O₂.₂ and GaN(0001), with two interfaces", "formula": "Ga131H18N120O88P25", "method": "Quenched from the melt with the learned potential PET-MAD, and partly relaxed in r²SCAN with the channel's inner planes held. The barriers use this stack's line-up, HSE06 edges for the channel, and dielectric-dependent PBE0 edges for the vibrating glass. The channel is two mirrored halves, whose backs are capped with hydrogen and face each other across a gap.", "check_against_measurements": {"summary": "Barriers for holes were compared with 18 photoemission values from three groups, mostly of simple oxides on GaN. A change of insulator within one group's values was 0.63 eV off, against 1.03 eV for predicting no change, but among the metal oxides alone it was hardly better than predicting no change. Barriers for electrons failed the same check (1.6 eV off, no better than no change), and oxynitrides, the interface's own dipole and the other properties are unchecked.", "properties": {"barrier for holes": {"bar": "missed, with an error in a change of 0.63 eV, where 0.5 was allowed and predicting no change gives 1.03", "least_change_taken_as_resolved": "0.65 eV"}}, "failed": {"barrier for electrons": "an error in a change of 1.63 eV, against a bar of 0.50 and 1.60 for predicting no change"}}, "known_limit": "Against 12 measured cases on GaN and SiC, ten of this method's conduction edges were within about 0.8 eV, as often high as low. MgO's was about 3 eV too low, and that of an oxide of Al and Ti 1.5 eV too high. So a change in the barrier for electrons between insulators was no better than predicting none.", "caveats": ["By our own rule, a cell is partly crystallised if its cations' strongest Bragg peak is over half a perfect crystal's. Glassy ones have 0.15 to 0.4 of it, and some lie between.", "The hybrid's gaps of these glasses can miss those of real films by about 2 eV either way. Silica's is 9.9 eV against a measured 8.9 (Afanas'ev and Stesmans, 2000), and MgO's barriers on GaN are 2.3 eV for holes and 0.1 for electrons, against a measured 1.2 and 2.8 (Supardan and colleagues, 2019)."], "quench_ps": 13.8, "partly_crystallised": false, "strongest_bragg_peak_of_the_cations": 0.251, "barriers_ev": {"electrons": 3.649, "holes": 1.66}, "r2scan_gap_at_one_k_point_ev": 1.699, "largest_force_left_ev_angstrom": 0.077, "structure_from_learned_potential": {"lattice_angstrom": [[9.567, 5.524, 0.0], [-9.567, 5.524, 0.0], [0.0, 0.0, 49.695]], "sites_fractional": [["Ga", 1.0, 0.5006, 0.5625], ["Ga", 0.1672, 0.83, 0.5645], ["Ga", 0.9998, 0.0002, 0.5634], ["Ga", 0.1669, 0.3336, 0.5648], ["Ga", 0.3313, 0.6686, 0.5639], ["Ga", 0.3328, 0.1682, 0.5633], ["Ga", 0.5081, 0.5106, 0.5645], ["Ga", 0.669, 0.8365, 0.5636], ["Ga", 0.4984, 0.0003, 0.5665], ["Ga", 0.6581, 0.3351, 0.5666], ["Ga", 0.8347, 0.6687, 0.5614], ["Ga", 0.8352, 0.1678, 0.5653], ["N", 0.166, 0.6666, 0.5495], ["N", 0.3321, 0.9997, 0.552], ["N", 0.1668, 0.1679, 0.5512], ["N", 0.3345, 0.5006, 0.5531], ["N", 0.5006, 0.8343, 0.5522], ["N", 0.498, 0.3385, 0.5513], ["N", 0.6692, 0.6716, 0.5493], ["N", 0.834, 0.0032, 0.5511], ["N", 0.6682, 0.1714, 0.5539], ["N", 0.8286, 0.4962, 0.5522], ["N", 0.0041, 0.8366, 0.5515], ["N", 0.0003, 0.3329, 0.5516], ["Ga", 0.1668, 0.667, 0.5115], ["Ga", 0.3333, 0.9995, 0.5127], ["Ga", 0.167, 0.1671, 0.5122], ["Ga", 0.3336, 0.4999, 0.5129], ["Ga", 0.5002, 0.8337, 0.5127], ["Ga", 0.5002, 0.3345, 0.5124], ["Ga", 0.6663, 0.6673, 0.5113], ["Ga", 0.8332, 0.0004, 0.5122], ["Ga", 0.6669, 0.1675, 0.5135], ["Ga", 0.832, 0.4984, 0.5124], ["Ga", 0.0015, 0.8343, 0.5121], ["Ga", 0.0, 0.3327, 0.5124], ["N", 0.0, 0.5, 0.4995], ["N", 0.1667, 0.8333, 0.4995], ["N", 0.0, 0.0, 0.4995], ["N", 0.1667, 0.3333, 0.4995], ["N", 0.3333, 0.6667, 0.4995], ["N", 0.3333, 0.1667, 0.4995], ["N", 0.5, 0.5, 0.4995], ["N", 0.6667, 0.8333, 0.4995], ["N", 0.5, 0.0, 0.4995], ["N", 0.6667, 0.3333, 0.4995], ["N", 0.8333, 0.6667, 0.4995], ["N", 0.8333, 0.1667, 0.4995], ["Ga", 0.0, 0.5, 0.4601], ["Ga", 0.1667, 0.8333, 0.4601], ["Ga", 0.0, 0.0, 0.4601], ["Ga", 0.1667, 0.3333, 0.4601], ["Ga", 0.3333, 0.6667, 0.4601], ["Ga", 0.3333, 0.1667, 0.4601], ["Ga", 0.5, 0.5, 0.4601], ["Ga", 0.6667, 0.8333, 0.4601], ["Ga", 0.5, 0.0, 0.4601], ["Ga", 0.6667, 0.3333, 0.4601], ["Ga", 0.8333, 0.6667, 0.4601], ["Ga", 0.8333, 0.1667, 0.4601], ["N", 0.1667, 0.6667, 0.4472], ["N", 0.3333, 1.0, 0.4472], ["N", 0.1667, 0.1667, 0.4472], ["N", 0.3333, 0.5, 0.4472], ["N", 0.5, 0.8333, 0.4472], ["N", 0.5, 0.3333, 0.4472], ["N", 0.6667, 0.6667, 0.4472], ["N", 0.8333, 1.0, 0.4472], ["N", 0.6667, 0.1667, 0.4472], ["N", 0.8333, 0.5, 0.4472], ["N", 0.0, 0.8333, 0.4472], ["N", 1.0, 0.3333, 0.4472], ["Ga", 0.1667, 0.6667, 0.4078], ["Ga", 0.3333, 1.0, 0.4078], ["Ga", 0.1667, 0.1667, 0.4078], ["Ga", 0.3333, 0.5, 0.4078], ["Ga", 0.5, 0.8333, 0.4078], ["Ga", 0.5, 0.3333, 0.4078], ["Ga", 0.6667, 0.6667, 0.4078], ["Ga", 0.8333, 1.0, 0.4078], ["Ga", 0.6667, 0.1667, 0.4078], ["Ga", 0.8333, 0.5, 0.4078], ["Ga", 0.0, 0.8333, 0.4078], ["Ga", 1.0, 0.3333, 0.4078], ["N", 0.0, 0.5, 0.3949], ["N", 0.1667, 0.8333, 0.3949], ["N", 0.0, 0.0, 0.3949], ["N", 0.1667, 0.3333, 0.3949], ["N", 0.3333, 0.6667, 0.3949], ["N", 0.3333, 0.1667, 0.3949], ["N", 0.5, 0.5, 0.3949], ["N", 0.6667, 0.8333, 0.3949], ["N", 0.5, 0.0, 0.3949], ["N", 0.6667, 0.3333, 0.3949], ["N", 0.8333, 0.6667, 0.3949], ["N", 0.8333, 0.1667, 0.3949], ["Ga", 0.0, 0.5, 0.3555], ["Ga", 0.1667, 0.8333, 0.3555], ["Ga", 0.0, 0.0, 0.3555], ["Ga", 0.1667, 0.3333, 0.3555], ["Ga", 0.3333, 0.6667, 0.3555], ["Ga", 0.3333, 0.1667, 0.3555], ["Ga", 0.5, 0.5, 0.3555], ["Ga", 0.6667, 0.8333, 0.3555], ["Ga", 0.5, 0.0, 0.3555], ["Ga", 0.6667, 0.3333, 0.3555], ["Ga", 0.8333, 0.6667, 0.3555], ["Ga", 0.8333, 0.1667, 0.3555], ["N", 0.1667, 0.6667, 0.3427], ["N", 0.3333, 1.0, 0.3427], ["N", 0.1667, 0.1667, 0.3427], ["N", 0.3333, 0.5, 0.3427], ["N", 0.5, 0.8333, 0.3427], ["N", 0.5, 0.3333, 0.3427], ["N", 0.6667, 0.6667, 0.3427], ["N", 0.8333, 1.0, 0.3427], ["N", 0.6667, 0.1667, 0.3427], ["N", 0.8333, 0.5, 0.3427], ["N", 0.0, 0.8333, 0.3427], ["N", 1.0, 0.3333, 0.3427], ["H", 0.3333, 1.0, 0.3221], ["H", 0.1667, 0.1667, 0.3221], ["H", 0.3333, 0.5, 0.3221], ["H", 0.5, 0.8333, 0.3221], ["H", 0.6667, 0.6667, 0.3221], ["H", 0.6667, 0.1667, 0.3221], ["H", 0.8333, 0.5, 0.3221], ["H", 0.0, 0.8333, 0.3221], ["H", 1.0, 0.3333, 0.3221], ["Ga", 0.0049, 0.5012, 0.0004], ["Ga", 0.1705, 0.8335, 0.0016], ["Ga", 0.0043, 0.9996, 0.9998], ["Ga", 0.1624, 0.3316, 0.0027], ["Ga", 0.339, 0.6594, 0.9989], ["Ga", 0.3354, 0.18, 0.9995], ["Ga", 0.5, 0.5087, 0.0014], ["Ga", 0.6587, 0.8258, 0.9983], ["Ga", 0.5011, 0.9975, 0.9981], ["Ga", 0.6695, 0.3316, 0.0063], ["Ga", 0.8291, 0.6608, 0.9995], ["Ga", 0.8365, 0.1654, 0.9981], ["N", 0.1716, 0.667, 0.014], ["N", 0.338, 0.0101, 0.0106], ["N", 0.1666, 0.1659, 0.0138], ["N", 0.3275, 0.4928, 0.0151], ["N", 0.4974, 0.8329, 0.0127], ["N", 0.5063, 0.3406, 0.0132], ["N", 0.6736, 0.6704, 0.014], ["N", 0.8358, 0.9979, 0.0117], ["N", 0.6663, 0.163, 0.0126], ["N", 0.836, 0.4995, 0.0128], ["N", 0.998, 0.8282, 0.0117], ["N", 0.9981, 0.334, 0.0136], ["Ga", 0.1681, 0.6663, 0.0523], ["Ga", 0.335, 0.0019, 0.0514], ["Ga", 0.1664, 0.1664, 0.0527], ["Ga", 0.3323, 0.4999, 0.0532], ["Ga", 0.4993, 0.8325, 0.0517], ["Ga", 0.4995, 0.3345, 0.053], ["Ga", 0.668, 0.6683, 0.0525], ["Ga", 0.8337, 0.9996, 0.0512], ["Ga", 0.6668, 0.164, 0.0524], ["Ga", 0.8356, 0.5019, 0.0528], ["Ga", 0.9993, 0.8326, 0.0518], ["Ga", 0.9995, 0.3335, 0.0524], ["N", 0.0, 0.5, 0.0651], ["N", 0.1667, 0.8333, 0.0651], ["N", 0.0, 0.0, 0.0651], ["N", 0.1667, 0.3333, 0.0651], ["N", 0.3333, 0.6667, 0.0651], ["N", 0.3333, 0.1667, 0.0651], ["N", 0.5, 0.5, 0.0651], ["N", 0.6667, 0.8333, 0.0651], ["N", 0.5, 0.0, 0.0651], ["N", 0.6667, 0.3333, 0.0651], ["N", 0.8333, 0.6667, 0.0651], ["N", 0.8333, 0.1667, 0.0651], ["Ga", 0.0, 0.5, 0.1045], ["Ga", 0.1667, 0.8333, 0.1045], ["Ga", 0.0, 0.0, 0.1045], ["Ga", 0.1667, 0.3333, 0.1045], ["Ga", 0.3333, 0.6667, 0.1045], ["Ga", 0.3333, 0.1667, 0.1045], ["Ga", 0.5, 0.5, 0.1045], ["Ga", 0.6667, 0.8333, 0.1045], ["Ga", 0.5, 0.0, 0.1045], ["Ga", 0.6667, 0.3333, 0.1045], ["Ga", 0.8333, 0.6667, 0.1045], ["Ga", 0.8333, 0.1667, 0.1045], ["N", 0.1667, 0.6667, 0.1174], ["N", 0.3333, 1.0, 0.1174], ["N", 0.1667, 0.1667, 0.1174], ["N", 0.3333, 0.5, 0.1174], ["N", 0.5, 0.8333, 0.1174], ["N", 0.5, 0.3333, 0.1174], ["N", 0.6667, 0.6667, 0.1174], ["N", 0.8333, 1.0, 0.1174], ["N", 0.6667, 0.1667, 0.1174], ["N", 0.8333, 0.5, 0.1174], ["N", 0.0, 0.8333, 0.1174], ["N", 1.0, 0.3333, 0.1174], ["Ga", 0.1667, 0.6667, 0.1568], ["Ga", 0.3333, 1.0, 0.1568], ["Ga", 0.1667, 0.1667, 0.1568], ["Ga", 0.3333, 0.5, 0.1568], ["Ga", 0.5, 0.8333, 0.1568], ["Ga", 0.5, 0.3333, 0.1568], ["Ga", 0.6667, 0.6667, 0.1568], ["Ga", 0.8333, 1.0, 0.1568], ["Ga", 0.6667, 0.1667, 0.1568], ["Ga", 0.8333, 0.5, 0.1568], ["Ga", 0.0, 0.8333, 0.1568], ["Ga", 1.0, 0.3333, 0.1568], ["N", 0.0, 0.5, 0.1697], ["N", 0.1667, 0.8333, 0.1697], ["N", 0.0, 0.0, 0.1697], ["N", 0.1667, 0.3333, 0.1697], ["N", 0.3333, 0.6667, 0.1697], ["N", 0.3333, 0.1667, 0.1697], ["N", 0.5, 0.5, 0.1697], ["N", 0.6667, 0.8333, 0.1697], ["N", 0.5, 0.0, 0.1697], ["N", 0.6667, 0.3333, 0.1697], ["N", 0.8333, 0.6667, 0.1697], ["N", 0.8333, 0.1667, 0.1697], ["Ga", 0.0, 0.5, 0.209], ["Ga", 0.1667, 0.8333, 0.209], ["Ga", 0.0, 0.0, 0.209], ["Ga", 0.1667, 0.3333, 0.209], ["Ga", 0.3333, 0.6667, 0.209], ["Ga", 0.3333, 0.1667, 0.209], ["Ga", 0.5, 0.5, 0.209], ["Ga", 0.6667, 0.8333, 0.209], ["Ga", 0.5, 0.0, 0.209], ["Ga", 0.6667, 0.3333, 0.209], ["Ga", 0.8333, 0.6667, 0.209], ["Ga", 0.8333, 0.1667, 0.209], ["N", 0.1667, 0.6667, 0.2219], ["N", 0.3333, 1.0, 0.2219], ["N", 0.1667, 0.1667, 0.2219], ["N", 0.3333, 0.5, 0.2219], ["N", 0.5, 0.8333, 0.2219], ["N", 0.5, 0.3333, 0.2219], ["N", 0.6667, 0.6667, 0.2219], ["N", 0.8333, 1.0, 0.2219], ["N", 0.6667, 0.1667, 0.2219], ["N", 0.8333, 0.5, 0.2219], ["N", 0.0, 0.8333, 0.2219], ["N", 1.0, 0.3333, 0.2219], ["H", 0.3333, 1.0, 0.2425], ["H", 0.1667, 0.1667, 0.2425], ["H", 0.3333, 0.5, 0.2425], ["H", 0.5, 0.8333, 0.2425], ["H", 0.6667, 0.6667, 0.2425], ["H", 0.6667, 0.1667, 0.2425], ["H", 0.8333, 0.5, 0.2425], ["H", 0.0, 0.8333, 0.2425], ["H", 1.0, 0.3333, 0.2425], ["P", 0.8817, 0.4135, 0.7114], ["O", 0.3335, 0.6898, 0.7862], ["O", 0.2316, 0.3107, 0.6663], ["O", 0.7444, 0.9368, 0.682], ["Ga", 0.8446, 0.3824, 0.7894], ["P", 0.8582, 0.19, 0.7494], ["O", 0.0076, 0.1487, 0.6433], ["O", 0.8905, 0.7217, 0.9222], ["O", 0.5583, 0.5764, 0.6003], ["O", 0.4782, 0.1889, 0.6422], ["P", 0.6495, 0.3747, 0.7428], ["O", 0.1594, 0.4184, 0.7081], ["O", 0.896, 0.3251, 0.8613], ["O", 0.6878, 0.6698, 0.7698], ["O", 0.3428, 0.1749, 0.6004], ["O", 0.1561, 0.6892, 0.9234], ["O", 0.0324, 0.1273, 0.6919], ["O", 0.1583, 0.0797, 0.7293], ["O", 0.2071, 0.1959, 0.9287], ["O", 0.5374, 0.9627, 0.697], ["O", 0.8755, 0.1607, 0.6025], ["O", 0.8632, 0.2207, 0.7793], ["O", 0.8218, 0.682, 0.5977], ["O", 0.7205, 0.077, 0.7392], ["P", 0.8462, 0.6692, 0.6554], ["O", 0.7294, 0.7049, 0.6402], ["O", 0.1323, 0.2161, 0.8327], ["P", 0.1898, 0.9324, 0.7284], ["P", 0.1565, 0.6732, 0.954], ["P", 0.0973, 0.6617, 0.8562], ["P", 0.3762, 0.6944, 0.7571], ["O", 0.5246, 0.9947, 0.961], ["O", 0.6145, 0.6833, 0.7206], ["P", 0.5992, 0.9318, 0.9441], ["O", 0.4864, 0.7977, 0.93], ["Ga", 0.8761, 0.1652, 0.9312], ["O", 0.9451, 0.0331, 0.9278], ["Ga", 0.0198, 0.4172, 0.8908], ["O", 0.7155, 0.3973, 0.8711], ["O", 0.9367, 0.5612, 0.8465], ["O", 0.6462, 0.0541, 0.6525], ["O", 0.0147, 0.5527, 0.9642], ["O", 0.6955, 0.0264, 0.9224], ["P", 0.7551, 0.3984, 0.9034], ["P", 0.7014, 0.697, 0.6094], ["O", 0.1679, 0.3317, 0.9652], ["O", 0.1489, 0.4477, 0.8221], ["O", 0.2329, 0.6194, 0.7414], ["O", 0.1803, 0.719, 0.8307], ["Ga", 0.0648, 0.7756, 0.9091], ["O", 0.3482, 0.0071, 0.7288], ["O", 0.086, 0.015, 0.9654], ["O", 0.0215, 0.5156, 0.5991], ["O", 0.2885, 0.6549, 0.5999], ["O", 0.858, 0.2196, 0.9642], ["P", 0.6121, 0.9401, 0.6734], ["Ga", 0.3245, 0.6989, 0.6578], ["O", 0.8995, 0.9211, 0.7233], ["P", 0.7487, 0.6222, 0.9336], ["O", 0.1504, 0.7803, 0.6007], ["O", 0.5151, 0.7973, 0.6603], ["O", 0.1386, 0.2948, 0.6023], ["Ga", 0.7589, 0.8006, 0.6998], ["P", 0.0803, 0.0411, 0.935], ["O", 0.3603, 0.4498, 0.9303], ["O", 0.0233, 0.2996, 0.913], ["O", 0.3746, 0.2948, 0.967], ["P", 0.3874, 0.4402, 0.6571], ["O", 0.4183, 0.3717, 0.6311], ["P", 0.16, 0.3216, 0.8123], ["O", 0.784, 0.4674, 0.7241], ["Ga", 0.4838, 0.0264, 0.6359], ["Ga", 0.1617, 0.5981, 0.8024], ["O", 0.4718, 0.8403, 0.7474], ["P", 0.2787, 0.3232, 0.9483], ["P", 0.5899, 0.6103, 0.7476], ["O", 0.1517, 0.6327, 0.6407], ["O", 0.9129, 0.4999, 0.9036], ["O", 0.3241, 0.8903, 0.6536], ["O", 0.1754, 0.0664, 0.659], ["O", 0.8175, 0.5294, 0.6484], ["O", 0.58, 0.2276, 0.7324], ["O", 0.1128, 0.8441, 0.7511], ["O", 0.7068, 0.8328, 0.6003], ["O", 0.6993, 0.384, 0.7715], ["O", 0.8182, 0.693, 0.6848], ["P", 0.8252, 0.4001, 0.85], ["O", 0.6465, 0.669, 0.9264], ["O", 0.1277, 0.9586, 0.9178], ["P", 0.1512, 0.6463, 0.6103], ["O", 0.9827, 0.1619, 0.7404], ["O", 0.8317, 0.3249, 0.6879], ["O", 0.7563, 0.5952, 0.9637], ["O", 0.3451, 0.5407, 0.6463], ["O", 0.4986, 0.9929, 0.6017], ["O", 0.1336, 0.8776, 0.7001], ["P", 0.118, 0.1597, 0.6649], ["P", 0.0186, 0.0669, 0.7219], ["O", 0.6857, 0.4758, 0.9178], ["O", 0.0935, 0.7758, 0.8728], ["O", 0.9913, 0.7939, 0.6478], ["O", 0.0275, 0.5527, 0.7115], ["O", 0.0107, 0.0304, 0.6007], ["O", 0.7563, 0.3458, 0.8232], ["O", 0.0034, 0.5372, 0.7847], ["O", 0.4931, 0.6307, 0.9762], ["O", 0.4361, 0.5899, 0.7542], ["O", 0.1803, 0.8141, 0.965], ["Ga", 0.5247, 0.0236, 0.7298], ["O", 0.688, 0.8974, 0.9637], ["P", 0.4662, 0.2703, 0.619], ["P", 0.1777, 0.5572, 0.7117], ["P", 0.0076, 0.1594, 0.611], ["O", 0.5598, 0.4496, 0.7404], ["O", 0.7037, 0.2576, 0.9134], ["O", 0.1962, 0.3248, 0.7838], ["O", 0.2688, 0.678, 0.6934], ["Ga", 0.4761, 0.635, 0.9402], ["O", 0.602, 0.3456, 0.6025], ["Ga", 0.1644, 0.8884, 0.6635], ["O", 0.9045, 0.3378, 0.7372], ["O", 0.2722, 0.6429, 0.9628], ["O", 0.4863, 0.4705, 0.6788], ["O", 0.1444, 0.5749, 0.8722]]}, "structure_after_r2scan": {"lattice_angstrom": [[9.567, 5.524, 0.0], [-9.567, 5.524, 0.0], [0.0, 0.0, 49.695]], "sites_fractional": [["Ga", 0.9984, 0.4994, 0.5618], ["Ga", 0.167, 0.8294, 0.5649], ["Ga", 0.0003, 0.0015, 0.5643], ["Ga", 0.1674, 0.3342, 0.5643], ["Ga", 0.3306, 0.6677, 0.5641], ["Ga", 0.3329, 0.1684, 0.5639], ["Ga", 0.5068, 0.5094, 0.5643], ["Ga", 0.6686, 0.8355, 0.5639], ["Ga", 0.4978, 0.9992, 0.5665], ["Ga", 0.6581, 0.3341, 0.5669], ["Ga", 0.8342, 0.668, 0.5617], ["Ga", 0.8359, 0.1684, 0.5659], ["N", 0.1659, 0.6666, 0.5495], ["N", 0.3314, 0.9998, 0.5523], ["N", 0.1669, 0.1675, 0.5513], ["N", 0.3345, 0.5009, 0.5527], ["N", 0.5002, 0.8331, 0.5523], ["N", 0.4983, 0.3379, 0.5515], ["N", 0.669, 0.6713, 0.5494], ["N", 0.834, 0.0028, 0.5517], ["N", 0.6683, 0.1706, 0.5542], ["N", 0.8274, 0.4958, 0.552], ["N", 0.0037, 0.837, 0.5521], ["N", 0.0001, 0.3324, 0.5513], ["Ga", 0.1671, 0.6673, 0.5115], ["Ga", 0.333, 0.9996, 0.5129], ["Ga", 0.167, 0.1668, 0.5123], ["Ga", 0.3336, 0.5001, 0.5128], ["Ga", 0.5001, 0.8335, 0.5128], ["Ga", 0.5001, 0.3343, 0.5125], ["Ga", 0.6664, 0.6673, 0.5113], ["Ga", 0.8333, 0.0005, 0.5125], ["Ga", 0.6671, 0.1675, 0.5137], ["Ga", 0.8315, 0.4984, 0.5124], ["Ga", 0.0015, 0.8347, 0.5124], ["Ga", 0.9998, 0.3325, 0.5122], ["N", 0.0, 0.5, 0.4995], ["N", 0.1667, 0.8333, 0.4995], ["N", 0.0, 0.0, 0.4995], ["N", 0.1667, 0.3333, 0.4995], ["N", 0.3333, 0.6667, 0.4995], ["N", 0.3333, 0.1667, 0.4995], ["N", 0.5, 0.5, 0.4995], ["N", 0.6667, 0.8333, 0.4995], ["N", 0.5, 0.0, 0.4995], ["N", 0.6667, 0.3333, 0.4995], ["N", 0.8333, 0.6667, 0.4995], ["N", 0.8333, 0.1667, 0.4995], ["Ga", 0.0, 0.5, 0.4601], ["Ga", 0.1667, 0.8333, 0.4601], ["Ga", 0.0, 0.0, 0.4601], ["Ga", 0.1667, 0.3333, 0.4601], ["Ga", 0.3333, 0.6667, 0.4601], ["Ga", 0.3333, 0.1667, 0.4601], ["Ga", 0.5, 0.5, 0.4601], ["Ga", 0.6667, 0.8333, 0.4601], ["Ga", 0.5, 0.0, 0.4601], ["Ga", 0.6667, 0.3333, 0.4601], ["Ga", 0.8333, 0.6667, 0.4601], ["Ga", 0.8333, 0.1667, 0.4601], ["N", 0.1667, 0.6667, 0.4472], ["N", 0.3333, 1.0, 0.4472], ["N", 0.1667, 0.1667, 0.4472], ["N", 0.3333, 0.5, 0.4472], ["N", 0.5, 0.8333, 0.4472], ["N", 0.5, 0.3333, 0.4472], ["N", 0.6667, 0.6667, 0.4472], ["N", 0.8333, 1.0, 0.4472], ["N", 0.6667, 0.1667, 0.4472], ["N", 0.8333, 0.5, 0.4472], ["N", 0.0, 0.8333, 0.4472], ["N", 1.0, 0.3333, 0.4472], ["Ga", 0.1667, 0.6667, 0.4078], ["Ga", 0.3333, 1.0, 0.4078], ["Ga", 0.1667, 0.1667, 0.4078], ["Ga", 0.3333, 0.5, 0.4078], ["Ga", 0.5, 0.8333, 0.4078], ["Ga", 0.5, 0.3333, 0.4078], ["Ga", 0.6667, 0.6667, 0.4078], ["Ga", 0.8333, 1.0, 0.4078], ["Ga", 0.6667, 0.1667, 0.4078], ["Ga", 0.8333, 0.5, 0.4078], ["Ga", 0.0, 0.8333, 0.4078], ["Ga", 1.0, 0.3333, 0.4078], ["N", 0.0, 0.5, 0.3949], ["N", 0.1667, 0.8333, 0.3949], ["N", 0.0, 0.0, 0.3949], ["N", 0.1667, 0.3333, 0.3949], ["N", 0.3333, 0.6667, 0.3949], ["N", 0.3333, 0.1667, 0.3949], ["N", 0.5, 0.5, 0.3949], ["N", 0.6667, 0.8333, 0.3949], ["N", 0.5, 0.0, 0.3949], ["N", 0.6667, 0.3333, 0.3949], ["N", 0.8333, 0.6667, 0.3949], ["N", 0.8333, 0.1667, 0.3949], ["Ga", 0.0, 0.5, 0.3555], ["Ga", 0.1667, 0.8333, 0.3555], ["Ga", 0.0, 0.0, 0.3555], ["Ga", 0.1667, 0.3333, 0.3555], ["Ga", 0.3333, 0.6667, 0.3555], ["Ga", 0.3333, 0.1667, 0.3555], ["Ga", 0.5, 0.5, 0.3555], ["Ga", 0.6667, 0.8333, 0.3555], ["Ga", 0.5, 0.0, 0.3555], ["Ga", 0.6667, 0.3333, 0.3555], ["Ga", 0.8333, 0.6667, 0.3555], ["Ga", 0.8333, 0.1667, 0.3555], ["N", 0.1667, 0.6667, 0.3427], ["N", 0.3333, 1.0, 0.3427], ["N", 0.1667, 0.1667, 0.3427], ["N", 0.3333, 0.5, 0.3427], ["N", 0.5, 0.8333, 0.3427], ["N", 0.5, 0.3333, 0.3427], ["N", 0.6667, 0.6667, 0.3427], ["N", 0.8333, 1.0, 0.3427], ["N", 0.6667, 0.1667, 0.3427], ["N", 0.8333, 0.5, 0.3427], ["N", 0.0, 0.8333, 0.3427], ["N", 1.0, 0.3333, 0.3427], ["H", 0.3333, 1.0, 0.3221], ["H", 0.1667, 0.1667, 0.3221], ["H", 0.3333, 0.5, 0.3221], ["H", 0.5, 0.8333, 0.3221], ["H", 0.6667, 0.6667, 0.3221], ["H", 0.6667, 0.1667, 0.3221], ["H", 0.8333, 0.5, 0.3221], ["H", 0.0, 0.8333, 0.3221], ["H", 1.0, 0.3333, 0.3221], ["Ga", 0.0045, 0.4996, 0.0011], ["Ga", 0.1696, 0.8314, 0.001], ["Ga", 0.0063, 0.9987, 0.0002], ["Ga", 0.1629, 0.3308, 0.002], ["Ga", 0.3385, 0.658, 0.9986], ["Ga", 0.3343, 0.1774, 0.9991], ["Ga", 0.4995, 0.5068, 0.0009], ["Ga", 0.6594, 0.8245, 0.9981], ["Ga", 0.5012, 0.9956, 0.9979], ["Ga", 0.669, 0.331, 0.0058], ["Ga", 0.8294, 0.6602, 0.9989], ["Ga", 0.8376, 0.1638, 0.9983], ["N", 0.1718, 0.6663, 0.0141], ["N", 0.3376, 0.0075, 0.0103], ["N", 0.1675, 0.1661, 0.0139], ["N", 0.3278, 0.4923, 0.0149], ["N", 0.4977, 0.831, 0.0125], ["N", 0.5055, 0.3389, 0.0131], ["N", 0.6735, 0.6686, 0.0137], ["N", 0.8365, 0.996, 0.0117], ["N", 0.6667, 0.1622, 0.0122], ["N", 0.8356, 0.4989, 0.0128], ["N", 0.9983, 0.8268, 0.0118], ["N", 0.999, 0.3328, 0.0137], ["Ga", 0.1683, 0.6665, 0.0523], ["Ga", 0.3347, 0.0015, 0.0512], ["Ga", 0.1666, 0.1668, 0.0527], ["Ga", 0.3321, 0.4999, 0.0529], ["Ga", 0.4992, 0.8322, 0.0516], ["Ga", 0.4994, 0.3345, 0.0528], ["Ga", 0.6682, 0.6682, 0.0523], ["Ga", 0.8338, 0.9991, 0.0512], ["Ga", 0.6668, 0.1639, 0.0522], ["Ga", 0.8353, 0.5019, 0.0527], ["Ga", 0.9991, 0.8321, 0.0517], ["Ga", 1.0, 0.3333, 0.0524], ["N", 0.0, 0.5, 0.0651], ["N", 0.1667, 0.8333, 0.0651], ["N", 0.0, 0.0, 0.0651], ["N", 0.1667, 0.3333, 0.0651], ["N", 0.3333, 0.6667, 0.0651], ["N", 0.3333, 0.1667, 0.0651], ["N", 0.5, 0.5, 0.0651], ["N", 0.6667, 0.8333, 0.0651], ["N", 0.5, 0.0, 0.0651], ["N", 0.6667, 0.3333, 0.0651], ["N", 0.8333, 0.6667, 0.0651], ["N", 0.8333, 0.1667, 0.0651], ["Ga", 0.0, 0.5, 0.1045], ["Ga", 0.1667, 0.8333, 0.1045], ["Ga", 0.0, 0.0, 0.1045], ["Ga", 0.1667, 0.3333, 0.1045], ["Ga", 0.3333, 0.6667, 0.1045], ["Ga", 0.3333, 0.1667, 0.1045], ["Ga", 0.5, 0.5, 0.1045], ["Ga", 0.6667, 0.8333, 0.1045], ["Ga", 0.5, 0.0, 0.1045], ["Ga", 0.6667, 0.3333, 0.1045], ["Ga", 0.8333, 0.6667, 0.1045], ["Ga", 0.8333, 0.1667, 0.1045], ["N", 0.1667, 0.6667, 0.1174], ["N", 0.3333, 1.0, 0.1174], ["N", 0.1667, 0.1667, 0.1174], ["N", 0.3333, 0.5, 0.1174], ["N", 0.5, 0.8333, 0.1174], ["N", 0.5, 0.3333, 0.1174], ["N", 0.6667, 0.6667, 0.1174], ["N", 0.8333, 1.0, 0.1174], ["N", 0.6667, 0.1667, 0.1174], ["N", 0.8333, 0.5, 0.1174], ["N", 0.0, 0.8333, 0.1174], ["N", 1.0, 0.3333, 0.1174], ["Ga", 0.1667, 0.6667, 0.1568], ["Ga", 0.3333, 1.0, 0.1568], ["Ga", 0.1667, 0.1667, 0.1568], ["Ga", 0.3333, 0.5, 0.1568], ["Ga", 0.5, 0.8333, 0.1568], ["Ga", 0.5, 0.3333, 0.1568], ["Ga", 0.6667, 0.6667, 0.1568], ["Ga", 0.8333, 1.0, 0.1568], ["Ga", 0.6667, 0.1667, 0.1568], ["Ga", 0.8333, 0.5, 0.1568], ["Ga", 0.0, 0.8333, 0.1568], ["Ga", 1.0, 0.3333, 0.1568], ["N", 0.0, 0.5, 0.1697], ["N", 0.1667, 0.8333, 0.1697], ["N", 0.0, 0.0, 0.1697], ["N", 0.1667, 0.3333, 0.1697], ["N", 0.3333, 0.6667, 0.1697], ["N", 0.3333, 0.1667, 0.1697], ["N", 0.5, 0.5, 0.1697], ["N", 0.6667, 0.8333, 0.1697], ["N", 0.5, 0.0, 0.1697], ["N", 0.6667, 0.3333, 0.1697], ["N", 0.8333, 0.6667, 0.1697], ["N", 0.8333, 0.1667, 0.1697], ["Ga", 0.0, 0.5, 0.209], ["Ga", 0.1667, 0.8333, 0.209], ["Ga", 0.0, 0.0, 0.209], ["Ga", 0.1667, 0.3333, 0.209], ["Ga", 0.3333, 0.6667, 0.209], ["Ga", 0.3333, 0.1667, 0.209], ["Ga", 0.5, 0.5, 0.209], ["Ga", 0.6667, 0.8333, 0.209], ["Ga", 0.5, 0.0, 0.209], ["Ga", 0.6667, 0.3333, 0.209], ["Ga", 0.8333, 0.6667, 0.209], ["Ga", 0.8333, 0.1667, 0.209], ["N", 0.1667, 0.6667, 0.2219], ["N", 0.3333, 1.0, 0.2219], ["N", 0.1667, 0.1667, 0.2219], ["N", 0.3333, 0.5, 0.2219], ["N", 0.5, 0.8333, 0.2219], ["N", 0.5, 0.3333, 0.2219], ["N", 0.6667, 0.6667, 0.2219], ["N", 0.8333, 1.0, 0.2219], ["N", 0.6667, 0.1667, 0.2219], ["N", 0.8333, 0.5, 0.2219], ["N", 0.0, 0.8333, 0.2219], ["N", 1.0, 0.3333, 0.2219], ["H", 0.3333, 1.0, 0.2425], ["H", 0.1667, 0.1667, 0.2425], ["H", 0.3333, 0.5, 0.2425], ["H", 0.5, 0.8333, 0.2425], ["H", 0.6667, 0.6667, 0.2425], ["H", 0.6667, 0.1667, 0.2425], ["H", 0.8333, 0.5, 0.2425], ["H", 0.0, 0.8333, 0.2425], ["H", 1.0, 0.3333, 0.2425], ["P", 0.8578, 0.3806, 0.7102], ["O", 0.315, 0.6534, 0.7853], ["O", 0.2532, 0.276, 0.6706], ["O", 0.7178, 0.9079, 0.6838], ["Ga", 0.8223, 0.3505, 0.7898], ["P", 0.8335, 0.1595, 0.7489], ["O", 0.0238, 0.1721, 0.6438], ["O", 0.8864, 0.694, 0.9169], ["O", 0.5529, 0.5704, 0.6002], ["O", 0.4705, 0.1745, 0.6423], ["P", 0.6281, 0.3427, 0.7419], ["O", 0.1396, 0.3942, 0.7057], ["O", 0.8641, 0.3003, 0.8601], ["O", 0.6266, 0.6034, 0.7766], ["O", 0.3409, 0.1813, 0.6011], ["O", 0.1443, 0.6705, 0.9233], ["O", 0.0241, 0.1114, 0.6918], ["O", 0.1423, 0.059, 0.7302], ["O", 0.2068, 0.1888, 0.9286], ["O", 0.5103, 0.9384, 0.6962], ["O", 0.8799, 0.168, 0.6031], ["O", 0.8348, 0.1878, 0.7787], ["O", 0.8161, 0.675, 0.5979], ["O", 0.6976, 0.0449, 0.7383], ["P", 0.8255, 0.6435, 0.6558], ["O", 0.7219, 0.6968, 0.6404], ["O", 0.2041, 0.2106, 0.8284], ["P", 0.167, 0.9063, 0.7289], ["P", 0.1495, 0.6611, 0.9539], ["P", 0.0804, 0.6331, 0.857], ["P", 0.3509, 0.658, 0.7558], ["O", 0.5189, 0.9866, 0.9608], ["O", 0.6218, 0.6665, 0.7266], ["P", 0.5966, 0.9279, 0.9438], ["O", 0.4875, 0.7931, 0.9294], ["Ga", 0.8812, 0.1415, 0.9322], ["O", 0.9455, 0.009, 0.9302], ["Ga", 0.9809, 0.3738, 0.8906], ["O", 0.6945, 0.3859, 0.8715], ["O", 0.9175, 0.545, 0.8482], ["O", 0.6265, 0.0227, 0.6522], ["O", 0.012, 0.5375, 0.9645], ["O", 0.6945, 0.0281, 0.9227], ["P", 0.7011, 0.354, 0.9041], ["P", 0.696, 0.6906, 0.6096], ["O", 0.1705, 0.3286, 0.9645], ["O", 0.1723, 0.4224, 0.8249], ["O", 0.2051, 0.5867, 0.7408], ["O", 0.1674, 0.6782, 0.8319], ["Ga", 0.0704, 0.771, 0.9081], ["O", 0.3234, 0.9722, 0.7334], ["O", 0.1018, 0.0166, 0.9668], ["O", 0.014, 0.5106, 0.5984], ["O", 0.2817, 0.6455, 0.6001], ["O", 0.8667, 0.2084, 0.964], ["P", 0.5877, 0.911, 0.6737], ["Ga", 0.304, 0.6693, 0.6582], ["O", 0.8863, 0.9013, 0.722], ["P", 0.7506, 0.614, 0.9319], ["O", 0.1472, 0.7745, 0.601], ["O", 0.4928, 0.7663, 0.661], ["O", 0.1431, 0.3017, 0.6016], ["Ga", 0.7387, 0.7738, 0.7008], ["P", 0.0887, 0.0326, 0.9362], ["O", 0.3631, 0.4448, 0.9296], ["O", 0.0122, 0.2617, 0.9096], ["O", 0.3763, 0.292, 0.9668], ["P", 0.3825, 0.427, 0.6594], ["O", 0.4334, 0.3734, 0.6339], ["P", 0.1863, 0.3059, 0.8108], ["O", 0.7565, 0.4325, 0.7218], ["Ga", 0.4682, 0.0077, 0.636], ["Ga", 0.1529, 0.5539, 0.8046], ["O", 0.4486, 0.8032, 0.746], ["P", 0.2813, 0.3193, 0.9478], ["P", 0.5614, 0.5699, 0.7503], ["O", 0.138, 0.6154, 0.6402], ["O", 0.857, 0.4146, 0.9094], ["O", 0.3083, 0.8716, 0.6529], ["O", 0.1358, 0.0298, 0.6559], ["O", 0.7763, 0.4982, 0.6489], ["O", 0.5562, 0.1946, 0.7324], ["O", 0.0737, 0.8103, 0.7492], ["O", 0.7025, 0.8272, 0.6006], ["O", 0.6867, 0.3604, 0.7701], ["O", 0.8066, 0.676, 0.685], ["P", 0.7998, 0.3847, 0.8501], ["O", 0.6562, 0.6725, 0.9258], ["O", 0.1353, 0.9491, 0.9194], ["P", 0.1442, 0.6381, 0.6101], ["O", 0.9621, 0.1375, 0.7401], ["O", 0.8141, 0.2928, 0.6867], ["O", 0.771, 0.6036, 0.9623], ["O", 0.3093, 0.5005, 0.6484], ["O", 0.4858, 0.9811, 0.6015], ["O", 0.1286, 0.868, 0.6994], ["P", 0.1136, 0.1444, 0.6652], ["P", 0.0043, 0.0468, 0.7217], ["O", 0.6669, 0.4604, 0.9198], ["O", 0.0933, 0.759, 0.8722], ["O", 0.9762, 0.7522, 0.6475], ["O", 0.002, 0.5221, 0.7107], ["O", 0.0126, 0.0368, 0.6017], ["O", 0.7316, 0.3357, 0.8231], ["O", 0.9912, 0.4934, 0.7885], ["O", 0.494, 0.6253, 0.9751], ["O", 0.4049, 0.5508, 0.7505], ["O", 0.1675, 0.8005, 0.9646], ["Ga", 0.4993, 0.9894, 0.7302], ["O", 0.6864, 0.8949, 0.9634], ["P", 0.467, 0.2652, 0.6199], ["P", 0.1532, 0.5304, 0.7108], ["P", 0.0134, 0.1688, 0.6114], ["O", 0.5365, 0.4153, 0.7399], ["O", 0.5949, 0.2121, 0.9105], ["O", 0.1785, 0.3082, 0.7813], ["O", 0.2439, 0.6555, 0.6933], ["Ga", 0.483, 0.6315, 0.9389], ["O", 0.6017, 0.3359, 0.6031], ["Ga", 0.1473, 0.8648, 0.6628], ["O", 0.8784, 0.3073, 0.7366], ["O", 0.2714, 0.6405, 0.9627], ["O", 0.4877, 0.4878, 0.6804], ["O", 0.1101, 0.539, 0.8749]]}, "definitions": "The barrier for holes is the channel's valence edge less the insulator's, and that for electrons is the insulator's conduction edge less the channel's. By our own rule, the glass's valence edge passes over one filled level for every 20 anions, which in oxides usually puts it 0.2 to 0.7 eV under the highest, and with nitrogen can put it further. Its conduction edge passes over up to as many empty levels that are spread over fewer than ten atoms.", "run_times": ["r²SCAN and HSE06 on the channel's crystal (4 atoms): 11 s on 16 vCPUs (Intel Xeon).", "melt, quench and vibrations of the glass with PET-MAD, 6 runs (115 atoms): 1,329 to 2,860 s each on 4 vCPUs (AMD EPYC, Intel Xeon).", "r²SCAN relaxation of the glass in the DFT code, 6 runs (115 atoms): 290 to 589 s each on 16 vCPUs (Intel Xeon).", "levels of the glass in the DFT code, once with HSE06 and twice with dielectric-dependent PBE0, 6 runs (115 atoms): 398 to 894 s each on 16 vCPUs (Intel Xeon).", "melt and quench of the insulator on the channel with PET-MAD, 10 runs (292 atoms): 1,514 to 2,509 s each on 16 vCPUs (AMD EPYC).", "r²SCAN relaxation of the stack in the DFT code, 10 runs (382 atoms): 618 to 1,331 s each on 16 vCPUs (Intel Xeon)."]}